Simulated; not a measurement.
{"formula": "Eu4Mg4Fe3H22", "space_group": "P-43m", "property": "band gap", "method": {"name": "HSE06, without phonons or spin–orbit coupling", "program": "our DFT code", "known_error": "In our tests on three rock-salt chalcogenides of divalent europium, HSE06's gap was 1 to 1.5 eV narrower than the measured one, and we have no test on its other compounds."}, "notes": ["With divalent europium this gap depends on the code: VASP's is usually about 0.3 eV narrower than our DFT code's.", "If this gap lies between the filled and the empty d levels of Fe, HSE06 may overstate it, since in pyrite it sets such levels over 1 eV farther apart than GW does (Zhang and Jiang, 2021, Front. Chem. 9, 747972).", "HSE06 with spin–orbit coupling isn't set up here for magnets.", "The remaining notes are on the crystal's structure and ground state.", "r²SCAN can make the volume of a compound of divalent Eu 5% too small.", "r²SCAN can choose the wrong magnetic order in a metal."], "caution": "The crystal's structure or ground state is in some doubt; see the notes after the results.", "values": {"band_gap_eV": 1.88, "gap_type": "direct", "valence_top_at": "Γ", "conduction_bottom_at": "Γ", "least_direct_gap_eV": 1.88, "band_gap_with_spin_orbit_eV": null}, "structure": {"cell": {"a": 6.767}, "sites": [["Eu", "4e", 0.2083, 0.2083, 0.2083], ["Mg", "4e", 0.7092, 0.7092, 0.7092], ["Fe", "3c", 0, 0.5, 0.5], ["H", "4e", 0.8676, 0.8676, 0.8676], ["H", "6g", 0.2341, 0.5, 0.5], ["H", "12h", 0.2661, 0.5, 0]], "relaxed_in": "r²SCAN", "starting_structure": "a guess, made by putting other elements into another crystal's structure, and relaxing or resizing it with learned potentials"}, "ground_state": {"method": "r²SCAN", "program": "our DFT code", "energy_above_hull_meV_per_atom": 0, "band_gap_eV": 0.0, "magnetic_order": "ferromagnetic", "kind_of_order_is_decided_in_this_method": false}, "notes_on_the_results": {"notes": ["Both edges belong to the majority spin.", "The structure was relaxed as a metal's, since r²SCAN leaves it no gap.", "The remaining notes are on the crystal's structure and ground state.", "The magnetic order is undecided, since the lowest states are too close to rank with confidence.", "r²SCAN puts europium's filled 4f states too high, which often closes a gap, and then makes its magnetic order unreliable. In that functional the crystal's electrons nearly fill whole bands, so the real one may well be a semiconductor."]}, "run_times": {"this_property": ["Our DFT code, HSE06 single point with band energies (33 atoms, 54 k-points, bands at 2 k-points, spin-polarised): 1.9 min on 16 vCPUs (Intel Xeon)."]}}